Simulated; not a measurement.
{"formula": "Ba3(BO3)As", "space_group": "P6_3/mmc", "property": "point defect", "of": {"defect": "Se on As's site"}, "method": {"name": "HSE06 supercell at one k-point, with the atoms held where r²SCAN left them after a search in PBEsol, and corrected for its size", "program": "VASP 6.6.1, with our DFT code for the band gap and the permittivities, and pydefect 0.10.1 for the correction", "known_error": "Twenty donors' levels were 0.13 eV from measured ones on average, but the eight deeper than 0.1 eV were 0.3 off and the worst 1.2."}, "notes": ["Charges from +1 to −1 were calculated, in a supercell of 48 atoms whose images lie 9.6 Å apart. There, at one mean-value k-point, away from Γ, VASP relaxed eight defect structures with PBEsol, and then, with r²SCAN, the best at each charge that the defect held. A relaxation stops, often at its first step in the second functional, once it is predicted to gain under 4 meV more in the first or 8 meV in the second, and that gain is counted. One that runs out of steps may have up to 50 meV left. The size correction (after Kumagai and Oba) uses a static permittivity of 13.6 to 15.2 by axis.", "Only the nearest neighbours are listed, so longer bonds may be left out.", "The remaining notes are on the crystal's structure and ground state.", "The gap in r²SCAN is typically 20 to 30% too narrow, by our tests."], "caution": "Some of these results are doubtful; see the notes after them.", "structure": {"cell": {"a": 5.534, "c": 13.914}, "sites": [["Ba", "2b", 0, 0, 0.25], ["Ba", "4f", "1/3", "2/3", 0.6021], ["B", "2c", "1/3", "2/3", 0.25], ["As", "2a", 0, 0, 0], ["O", "6h", 0.4782, 0.9564, 0.25]], "relaxed_in": "r²SCAN", "starting_structure": "a measured one from the Crystallography Open Database"}, "values": {"host_band_gap_eV": 2.29, "stable_charges": [1, 0], "transition_levels": [{"charges": "+1/0", "above_valence_band_eV": null, "below_conduction_band_eV": null}]}, "ground_state": {"method": "r²SCAN", "program": "our DFT code", "energy_above_hull_meV_per_atom": 0, "magnetic_order": "none"}, "notes_on_the_results": {"notes": ["VASP then ran HSE06 on two of the defect's structures and on the perfect cell, with the atoms held. Those are the states that were stable in r²SCAN or might become so, and the hybrid hasn't tested any other charge. The valence-band top is the perfect cell's highest level, moved by r²SCAN's step from its k-point to the true top, and the gap of 2.3 eV is HSE06's by our DFT code.", "A carrier is widely spread in the hybrid. In so small a cell its exchange with itself and the size correction then make its level too deep, so that isn't settled.", "As the Fermi level rises through the gap, the defect's charge goes from +1 to 0. (+1/0) isn't settled, and came out 2.20 eV above the valence-band top and 0.10 eV below the conduction-band bottom. No negative state was found to be stable in the gap.", "Counting from the valence-band top, the study from r²SCAN's energies, in the same gap, has (+1/0) shallow, about 0.064 eV from the conduction-band bottom by a hydrogen-like model.", "At a charge of +1, it has 8 Ba at 3.55 Å, where As had 8 Ba at 3.49 Å. At a charge of 0, with one unpaired electron, it has 8 Ba at 3.54 Å, where As had 8 Ba at 3.49 Å.", "At a charge of 0 a carrier has a wide orbital, which in so small a cell gains up to 0.12 eV too much by exchange with itself, so it may be bound that much less.", "At a charge of −1 the extra electrons spread widely from each of the search's usual starting structures that settled in PBEsol, whose conduction band lies too low. So four distorted starting structures were relaxed again at a k-point where that band lies 0.15 eV higher. None gave a settled structure with those electrons localised in the gap. A DX centre isn't ruled out."]}, "run_times": {"this_property": ["Our DFT code, r²SCAN single point (16 atoms, 32 k-points): 8 s on 4 vCPUs (AMD EPYC).", "Our DFT code, HSE06 single point with band energies (16 atoms, 32 k-points, bands at 1 k-point): 52 s on 16 vCPUs (AMD EPYC).", "Our DFT code, r²SCAN single point with band energies (16 atoms, 81 k-points, bands at 4 k-points): 14 s on 4 vCPUs (AMD EPYC).", "Our DFT code, r²SCAN DFPT Γ-point phonons, permittivity and Born charges with their ground state (16 atoms, 50 k-points, further k-points of its own for the field's response): 59 s on 16 vCPUs (AMD EPYC).", "pydefect, finite-size charge corrections, 8 runs: 2 to 3 s each on 4 vCPUs, summing to 18 s.", "Its runs, timed or not, include those on the perfect crystal, and the semilocal search for the defect's structures."]}}